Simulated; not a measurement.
{"formula": "Pd3Tl", "space_group": "I4/mmm", "property": "electric field gradients and quadrupole couplings", "method": {"name": "r²SCAN", "program": "our DFT code", "known_error": "In our tests on 74 crystals, 83 quadrupole couplings of various elements lay typically 10% from the measured ones, and within 25% four times in five, though small ones can be far off."}, "notes": ["The gradients are for atoms at rest. Vzz is the tensor's principal value of largest size. A coupling is the size of eQVzz/h, for the isotope's tabulated quadrupole moment Q (Stone, IAEA, INDC(NDS)-0833, 2021). A site's number counts its element's sites in the structure's order.", "Spin–orbit coupling is left out, which can move the gradients at and beside Tl. In our tests it moved some heavy elements' by next to nothing, and Bi's in Bi₂Se₃ by over half.", "We haven't compared a gradient at Tl with measurement, so the known error doesn't cover it."], "caution": "Some of these results are doubtful; see the notes after them.", "values": {"sites": {"Pd1": {"Vzz_1e21_V_per_m2": -5.81, "asymmetry": 0.22, "Vzz_axis": "at right angles to c", "isotope": "105Pd", "quadrupole_coupling_size_MHz": 92.8, "highest_NQR_line_MHz": 27.6}, "Pd2": {"Vzz_1e21_V_per_m2": 3.9, "asymmetry": 0.0, "Vzz_axis": "along c", "isotope": "105Pd", "quadrupole_coupling_size_MHz": 62.3, "highest_NQR_line_MHz": 18.7}, "Pd3": {"Vzz_1e21_V_per_m2": -4.15, "asymmetry": 0.0, "Vzz_axis": "along c", "isotope": "105Pd", "quadrupole_coupling_size_MHz": 66.2, "highest_NQR_line_MHz": 19.9}, "Tl": {"Vzz_1e21_V_per_m2": -1.18, "asymmetry": 0.0}}}, "structure": {"cell": {"a": 4.137, "c": 15.452}, "sites": [["Pd", "4c", 0, 0.5, 0], ["Pd", "4d", 0, 0.5, 0.25], ["Pd", "4e", 0, 0, 0.1257], ["Tl", "4e", 0, 0, 0.3746]], "relaxed_in": "r²SCAN", "starting_structure": "a calculated one from the Materials Project"}, "ground_state": {"method": "r²SCAN", "program": "our DFT code", "energy_above_hull_meV_per_atom": 0, "magnetic_order": "none"}, "notes_on_the_results": {"notes": ["By Löwdin's projections, Pd1's d orbitals hold 9.39 electrons, and dxy + dx²−y² − (dxz + dyz)/2 − dz² is −0.04, with z along the axis of Vzz; Pd2's d orbitals hold 9.42 electrons, and dxy + dx²−y² − (dxz + dyz)/2 − dz² is +0.03, with z along the axis of Vzz; Pd3's d orbitals hold 9.38 electrons, and dxy + dx²−y² − (dxz + dyz)/2 − dz² is −0.04, with z along the axis of Vzz. These counts move charge from anions to cations, so they compare only between sites with like neighbours, and to about 0.03 electron. A positive imbalance makes Vzz more positive, but uneven p orbitals, which aren't counted, often outweigh it.", "The gradient at Pd1, Pd2 and Pd3 is what is left of large parts that cancel. In our repeats of gradients over 0.3 × 10²¹ V/m² that passed our other checks, our DFT code's and VASP's sizes differed by over a quarter at 3 of 36 sites of Pd and 12 of 55 of Pt.", "At Tl, a coarser mesh of k-points may change the gradient by up to a quarter, or by 0.04 × 10²¹ V/m² where it is small."]}, "run_times": {"this_property": ["Our DFT code, r²SCAN single point with electric field gradients (8 atoms, 3,087 k-points): 14 s on 16 vCPUs (AMD EPYC).", "Our DFT code, r²SCAN single point with electric field gradients (8 atoms, 1,728 k-points): 28 s on 4 vCPUs (AMD EPYC).", "Our DFT code, r²SCAN single point (8 atoms, 800 k-points): 23 s on 4 vCPUs (AMD EPYC).", "Together these used 7.1 vCPU-minutes."]}}